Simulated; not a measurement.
{"formula": "Li(H2SeO3)(HSeO3)", "space_group": "Pc", "property": "an insulator's quasiparticle gap, with spin–orbit coupling", "method": {"name": "G₀W₀ with spin–orbit coupling, starting from the crystal as relaxed in r²SCAN", "program": "dft", "run_in": "G₀W₀ with spin–orbit coupling", "as_run": ["G₀W₀ from r²SCAN, by the DFT code, on the structure that r²SCAN relaxed in the DFT code, with the screening's full dependence on frequency and without phonons. Each band edge is then moved as spin–orbit coupling moves it in r²SCAN."], "by_quantity": ["band gap, least direct gap: G₀W₀ from r²SCAN, plus r²SCAN's shift by spin–orbit coupling"], "in_general": "One step of many-body perturbation theory corrects the band edges, usually r²SCAN's. With elements beyond Ni, each then moves as spin–orbit coupling moves it in r²SCAN. Excitons and phonons are left out. On 23 heavy-atom crystals it missed measured gaps by 0.2 eV on average and 0.9 at worst, mostly too wide. Beyond those, CsF's was 0.8 too narrow. Copper's filled d levels make gaps about 1 eV too narrow, probably partly because our basis is incomplete. The DFT code calculates the quasiparticle levels, and r²SCAN's with and without the coupling. Our own scripts extrapolate the first in plane waves and k-points, interpolate them onto the crystal's denser bands, and add the coupling's effect.", "caveats": ["No parameter was fitted to measurement, but r²SCAN is G₀W₀'s usual start here because it came nearest to measured gaps in tests, which may have included this crystal."]}, "notes": ["G₀W₀ from r²SCAN, by the DFT code, on the structure that r²SCAN relaxed in the DFT code, with the screening's full dependence on frequency and without phonons. Each band edge is then moved as spin–orbit coupling moves it in r²SCAN."], "structure": {"cell": {"a": 5.46, "b": 7.935, "c": 7.137, "beta": 122.91}, "sites": [["Li", "2a", 0, 0.2395, 0], ["H", "2a", 0.0072, 0.392, 0.6063], ["H", "2a", 0.4996, 0.2269, 0.5605], ["H", "2a", 0.9039, 0.1485, 0.3317], ["Se", "2a", 0.33, 0.1008, 0.7752], ["Se", "2a", 0.6149, 0.3935, 0.2282], ["O", "2a", 0.0764, 0.0247, 0.5226], ["O", "2a", 0.171, 0.2724, 0.8038], ["O", "2a", 0.4164, 0.2904, 0.3009], ["O", "2a", 0.5792, 0.2045, 0.7204], ["O", "2a", 0.8094, 0.2291, 0.1973], ["O", "2a", 0.9015, 0.4801, 0.4811]], "relaxed_in": "r²SCAN", "starting_structure": "a measured one, of the deuterated compound, from the Crystallography Open Database"}, "values": {"band_gap_by_G₀W₀_plus_r²SCAN's_shift_by_spin–orbit_coupling_in_eV": 7.29, "least_direct_gap_by_G₀W₀_plus_r²SCAN's_shift_by_spin–orbit_coupling_in_eV": 7.34, "excess_of_the_least_direct_gap_over_the_band_gap_by_G₀W₀_plus_r²SCAN's_shift_by_spin–orbit_coupling_in_eV": 0.05}, "notes_on_the_results": {"notes": ["Band gap in G₀W₀, with spin–orbit coupling: 7.29 eV, indirect, from the zone-boundary point k = (0.5, 0, 0) to the zone-boundary point k = (0.5, 0.5, 0). The least direct gap is 7.34 eV, at the zone-boundary point k = (0.5, 0, 0). Here k is in the reciprocal axes of the conventional cell. Without the coupling the band gap is 7.29 eV. The steps and the error that follow are of that gap.", "In r²SCAN, G₀W₀'s two edge states lie 4.80 eV apart. With bare exact exchange in place of r²SCAN's exchange and correlation they would lie 13.6 eV apart, so screening takes back 6.3 eV. The quasiparticles' weights Z are 0.79 at the top and 0.83 at the bottom.", "Convergence: 24 k-points, with the screening and the empty bands cut off at 100 eV, give an unconverged 6.98 eV. Extrapolating the mesh, from 12 and 24 points, changes that by −0.01 eV. Extrapolating the basis, by runs with harder PAW files and cutoffs of up to 260 eV on a coarser mesh, and by a remainder that is fitted to higher cutoffs in small cells, changes it by +0.32 eV. The numerical error is about ±0.07 eV, mostly from the basis."], "on_the_method": {"caveats": ["The numerical error is about ±0.07 eV, mostly from the basis."], "uncertainty_of_the_calculation": {"band gap": "0.07 eV"}}}, "run_times": {"this_calculation": ["G₀W₀@r²SCAN quasiparticle energies with their ground state, 4 runs (24 atoms): from 13 s (4 k-points, 663 bands, 100 eV screening cutoff) to 66 s (4 k-points, 1,323 bands, 165 eV screening cutoff) on 4 vCPUs (AMD EPYC), summing to 2.5 min.", "G₀W₀@r²SCAN quasiparticle energies with their ground state, 2 runs (24 atoms): 71 s (24 k-points, 663 bands, 100 eV screening cutoff) and 2.2 min (4 k-points, 2,545 bands, 260 eV screening cutoff) on 16 vCPUs (Intel Xeon).", "r²SCAN single point with band energies, 2 runs (24 atoms, 40 k-points): 9 s (bands at 1 k-point) and 11 s (bands at 13 k-points) on 4 vCPUs (AMD EPYC).", "r²SCAN+SOC single point with band energies (24 atoms, 40 k-points, with a search for the band edges over many further k-points): 39 s on 16 vCPUs (Intel Xeon).", "Together these used 77 vCPU-minutes."]}}